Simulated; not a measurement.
{"material": "amorphous SiO₂/largely crystalline HfO₂ with an oxide layer of 75% Al and 25% Te", "family": "dipole layers between amorphous silica and largely crystalline hafnia", "design": {"dopant": "Al", "codopant": "Te", "share": 25}, "added_cations_1e14_per_cm2": {"Al": 5.44, "Te": 1.81}, "method": "Learned potentials made this structure. NEP89 quenched the two films, and PET-MAD relaxed them, and then, with every mass set to 25 u, melted the middle of the stack at 5000 K, held it at 3200 K for 4.5 ps, cooled it to 1400 K in 9 ps and then to 100 K, and relaxed it. r²SCAN at 500 eV (PAW, Γ point, dipole correction) then relaxed it for up to 12 steps, towards 0.12 eV/Å. Atoms tagged 0 stayed where the potentials put them, and those tagged 2 moved as one body. The undoped stacks' and crystalline oxides' values were calculated beforehand in the DFT code, with the same PAW files. A threshold shift is the vacuum step of a blank, which is the same stack with a layer of HfO₂, less this stack's.", "check_against_measurements": "This method missed its check: for six elements, differences between mean shifts were 0.32 V off, where 0.25 was allowed and predicting no change gives 0.44. That supports a large change's direction, and not its size. The other quantities are unchecked. Measured with Al alone, in other stacks: +40 mV for each 10¹⁴/cm² (Suarez-Segovia et al., IEEE Electron Device Letters), and +0.12 V for 0.56 nm of its oxide (Zheng et al., IEEE Transactions on Electron Devices, 2022). No measured shift was compared for Te.", "limits": "There is no silicon channel, gate metal or fixed charge, and the layer was put at the interface by hand. The potentials have no explicit long-range electrostatics. PET-MAD's energies favour large dipoles more than r²SCAN's do, so it probably exaggerates differences between layers. The slab's free faces can set its gap. The melt's height is fixed by an assumed volume for each oxide, which the added thickness mostly repeats.", "note": "This is one small glass. Its step scatters from glass to glass by 0.6 to 1.2 V, depending on the layer, so only the mean of many is a prediction. A state's shares are as the DFT code divides it among the atoms, and another division would give other shares.", "zero_of_the_shifts": "The blank only adds HfO₂ to HfO₂, which should shift nothing, yet its vacuum step lies 0.26 ± 0.05 V from that of the stack with no layer, for an unknown cause. So the zero of these shifts is unsure by about that much, and those from the blank were mostly more negative than the measured ones. This layer's mean shift is negative from the blank and positive from the stack with no layer, so the calculation doesn't show which way it moves a threshold.", "threshold_shift_of_all_cells_V": {"mean": -0.056, "standard_error": 0.079, "cells": 127, "mean_from_the_stack_with_no_layer": 0.21}, "r2SCAN": {"vacuum_step_hafnia_less_silica_eV": -1.734, "slab_gap_eV": 4.07, "highest_filled_state_shares": {"Si": 0.02, "O": 0.95, "Hf": 0.02, "Te": 0.0, "Al": 0.01}, "lowest_empty_state_shares": {"Si": 0.04, "O": 0.46, "Hf": 0.01, "Te": 0.49, "Al": 0.0}, "threshold_shift_V": -0.348, "largest_force_left_eV_per_angstrom": 0.083, "dopants": {"Al": {"effective_coordination_number": 4.13, "oxygen_bond_angstrom": 1.785, "share_of_its_oxygens_on_Si": 0.3, "share_of_its_oxygens_on_Hf": 0.75}, "Te": {"effective_coordination_number": 3.18, "oxygen_bond_angstrom": 1.913, "share_of_its_oxygens_on_Si": 0.86, "share_of_its_oxygens_on_Hf": 0.14}}, "Si_O_Si_bridges": 41, "oxygens_on_one_Si": 14, "O_O_bonds": 0}, "structure_from_the_learned_potentials": {"cell_angstrom": [10.5, 10.5, 29.0], "elements": "Si Si Si O O Si O Si O O O O O Si O Si O Si O O O Si O O Si O O O O O Si Si Si O Si Si O Si O O O O Si O Si O O O O O Si Si O O O Si Si O O O Si O O Si O O O O O O O O Hf O O O Hf O O O O O O O O O O O Hf Hf O O O O Hf O Hf Hf Hf Hf Hf O O O O Hf O Hf O Hf Hf O O O O Hf O O Hf O Hf Hf Hf O O Hf Hf O Hf Hf O O O O Hf O O O O O O O O O Te Al Al O O O O Al O O O Te O O Al Al O O O Al O", "tags": "100000100111101010100010000011111100110000011010001111111110111101101000122212212212222111111221112121211212122211211122211221112212212111221221111111111111111111111", "positions_angstrom": [[5.252, 8.884, 12.401], [4.351, 6.326, 8.882], [2.448, 8.462, 8.034], [2.838, 4.144, 6.193], [7.627, 9.33, 5.336], [5.653, 1.527, 7.783], [5.194, 0.685, 9.077], [7.677, 0.293, 6.03], [6.146, 0.677, 6.464], [0.837, 4.864, 12.812], [6.751, 9.498, 12.384], [3.878, 6.288, 10.388], [7.069, 8.661, 15.955], [7.079, 5.138, 6.136], [8.137, 1.209, 12.273], [1.261, 4.443, 6.443], [1.629, 3.683, 10.513], [0.442, 7.311, 6.384], [4.535, 9.336, 10.962], [1.574, 8.473, 6.65], [0.241, 3.421, 5.642], [9.214, 2.897, 5.958], [7.963, 3.682, 11.428], [8.537, 1.519, 5.299], [8.112, 7.9, 5.966], [5.745, 7.101, 8.724], [7.882, 7.853, 7.587], [10.353, 6.924, 7.835], [9.736, 4.63, 9.91], [10.293, 2.572, 11.997], [0.297, 7.348, 9.373], [8.836, 2.29, 11.306], [7.861, 10.379, 13.129], [1.287, 6.188, 9.956], [7.291, 6.694, 8.576], [4.309, 4.074, 6.872], [5.421, 7.259, 12.291], [9.762, 8.185, 14.129], [3.362, 9.729, 8.381], [4.557, 2.524, 7.184], [8.149, 4.062, 5.574], [8.451, 0.153, 7.448], [8.473, 1.536, 8.316], [9.56, 7.384, 10.388], [4.01, 10.379, 9.806], [7.405, 5.312, 7.728], [1.311, 8.59, 9.225], [3.285, 7.091, 7.948], [7.002, 2.208, 8.386], [9.685, 7.836, 5.531], [4.313, 6.168, 11.903], [1.134, 3.449, 12.041], [7.397, 6.158, 10.129], [2.975, 6.437, 12.762], [7.989, 3.25, 15.69], [7.467, 7.154, 15.6], [3.26, 1.436, 12.29], [9.005, 1.54, 9.859], [10.47, 4.53, 16.18], [4.376, 4.826, 8.306], [1.542, 6.191, 13.469], [4.974, 4.684, 12.061], [9.754, 0.887, 16.192], [0.841, 4.702, 9.585], [0.984, 4.418, 8.063], [3.169, 0.972, 10.714], [2.799, 0.327, 13.301], [9.368, 2.627, 7.556], [4.678, 0.51, 15.934], [7.318, 6.586, 5.401], [1.026, 5.926, 5.806], [5.529, 4.662, 5.946], [1.523, 9.832, 19.608], [3.828, 6.285, 21.878], [6.316, 1.039, 23.637], [3.829, 9.785, 21.88], [6.208, 2.714, 19.509], [6.358, 6.286, 21.68], [1.111, 6.281, 21.702], [2.389, 1.209, 19.596], [6.315, 4.537, 23.635], [3.516, 1.032, 23.698], [3.022, 9.838, 18.235], [8.756, 8.033, 23.701], [1.07, 4.532, 23.658], [6.316, 8.042, 23.63], [9.085, 2.778, 21.886], [1.81, 2.527, 17.572], [6.565, 9.98, 19.618], [4.146, 8.183, 18.246], [5.494, 8.017, 19.951], [4.968, 6.086, 18.033], [0.638, 6.561, 17.804], [6.358, 9.792, 21.676], [2.367, 6.283, 23.281], [7.666, 1.283, 19.657], [1.331, 6.185, 19.691], [9.446, 7.844, 18.212], [10.203, 1.03, 22.181], [8.803, 4.293, 17.096], [7.608, 9.784, 23.265], [0.262, 9.774, 17.954], [1.112, 9.784, 21.7], [5.125, 4.494, 20.071], [2.636, 7.792, 19.589], [2.367, 2.781, 23.281], [9.228, 9.501, 13.322], [10.2, 4.53, 22.183], [0.046, 8.016, 19.988], [7.608, 6.283, 23.268], [2.367, 9.783, 23.282], [9.085, 9.781, 21.884], [10.436, 0.94, 19.985], [0.002, 4.614, 20.081], [6.36, 2.782, 21.678], [1.002, 2.826, 19.408], [3.816, 7.838, 16.319], [7.285, 4.312, 18.698], [7.608, 2.78, 23.267], [3.516, 8.033, 23.697], [4.947, 4.535, 22.162], [4.239, 6.006, 15.802], [6.471, 6.088, 19.534], [1.112, 2.777, 21.699], [3.831, 2.784, 21.882], [3.276, 1.264, 17.588], [9.166, 0.822, 18.306], [4.626, 2.849, 18.136], [4.946, 8.036, 22.159], [4.948, 1.035, 22.161], [2.39, 2.744, 12.695], [1.071, 8.034, 23.658], [8.754, 4.53, 23.699], [2.976, 5.027, 17.07], [10.201, 8.033, 22.183], [4.585, 9.144, 13.831], [5.192, 0.964, 20.034], [8.198, 6.903, 19.37], [1.072, 1.034, 23.658], [8.758, 1.029, 23.7], [7.333, 0.946, 17.094], [9.086, 6.282, 21.889], [3.514, 4.534, 23.696], [5.606, 9.574, 17.921], [8.786, 5.603, 11.243], [8.202, 1.538, 15.662], [1.328, 5.47, 16.529], [2.036, 6.073, 15.015], [2.167, 0.116, 15.9], [4.361, 4.179, 14.672], [6.191, 6.191, 15.344], [3.542, 10.247, 14.77], [8.385, 6.482, 16.826], [0.444, 7.382, 13.321], [9.667, 2.812, 18.261], [5.591, 3.523, 13.44], [8.499, 7.166, 14.309], [4.815, 1.964, 12.649], [0.523, 10.16, 16.183], [6.258, 10.204, 16.307], [10.346, 8.652, 15.572], [8.31, 9.456, 18.707], [2.469, 4.501, 19.529], [3.937, 4.49, 18.531], [7.323, 0.479, 14.561]]}, "structure_after_r2SCAN": {"cell_angstrom": [10.5, 10.5, 29.0], "elements": "Si Si Si O O Si O Si O O O O O Si O Si O Si O O O Si O O Si O O O O O Si Si Si O Si Si O Si O O O O Si O Si O O O O O Si Si O O O Si Si O O O Si O O Si O O O O O O O O Hf O O O Hf O O O O O O O O O O O Hf Hf O O O O Hf O Hf Hf Hf Hf Hf O O O O Hf O Hf O Hf Hf O O O O Hf O O Hf O Hf Hf Hf O O Hf Hf O Hf Hf O O O O Hf O O O O O O O O O Te Al Al O O O O Al O O O Te O O Al Al O O O Al O", "tags": "100000100111101010100010000011111100110000011010001111111110111101101000122212212212222111111221112121211212122211211122211221112212212111221221111111111111111111111", "positions_angstrom": [[5.352, 8.681, 12.235], [4.351, 6.326, 8.882], [2.448, 8.462, 8.034], [2.838, 4.144, 6.193], [7.627, 9.33, 5.336], [5.653, 1.527, 7.783], [5.217, 0.663, 9.069], [7.677, 0.293, 6.03], [6.146, 0.677, 6.464], [0.876, 4.662, 12.709], [6.86, 9.27, 12.179], [3.857, 6.196, 10.383], [7.121, 8.105, 15.789], [7.079, 5.138, 6.136], [8.284, 0.974, 12.325], [1.261, 4.443, 6.443], [1.672, 3.556, 10.434], [0.442, 7.311, 6.384], [4.609, 9.2, 10.845], [1.574, 8.473, 6.65], [0.241, 3.421, 5.642], [9.214, 2.897, 5.958], [8.039, 3.505, 11.497], [8.537, 1.519, 5.299], [8.112, 7.9, 5.966], [5.745, 7.101, 8.724], [7.882, 7.853, 7.587], [10.353, 6.924, 7.835], [9.758, 4.517, 9.925], [10.396, 2.344, 11.937], [0.31, 7.294, 9.381], [8.896, 2.112, 11.34], [7.948, 10.066, 13.042], [1.275, 6.121, 9.983], [7.291, 6.694, 8.576], [4.309, 4.074, 6.872], [5.53, 7.06, 12.148], [9.799, 7.793, 14.031], [3.362, 9.729, 8.381], [4.557, 2.524, 7.184], [8.149, 4.062, 5.574], [8.451, 0.153, 7.448], [8.473, 1.536, 8.316], [9.552, 7.297, 10.379], [4.055, 10.31, 9.773], [7.405, 5.312, 7.728], [1.328, 8.536, 9.243], [3.285, 7.091, 7.948], [7.002, 2.208, 8.386], [9.685, 7.836, 5.531], [4.406, 5.961, 11.852], [1.209, 3.253, 11.958], [7.411, 6.06, 10.1], [3.131, 6.145, 12.83], [8.016, 2.709, 15.665], [7.534, 6.611, 15.392], [3.341, 1.284, 12.256], [8.991, 1.44, 9.853], [10.56, 3.819, 16.071], [4.376, 4.826, 8.306], [1.645, 5.904, 13.435], [5.093, 4.485, 11.958], [9.77, 0.305, 16.122], [0.859, 4.631, 9.593], [0.984, 4.418, 8.063], [3.168, 0.821, 10.697], [2.88, 0.211, 13.299], [9.368, 2.627, 7.556], [4.732, -0.024, 15.904], [7.318, 6.586, 5.401], [1.026, 5.926, 5.806], [5.529, 4.662, 5.946], [1.575, 9.134, 19.485], [3.897, 5.566, 21.742], [6.384, 0.32, 23.501], [3.897, 9.066, 21.744], [6.281, 2.013, 19.361], [6.426, 5.567, 21.544], [1.179, 5.562, 21.566], [2.44, 0.524, 19.495], [6.383, 3.818, 23.499], [3.584, 0.312, 23.562], [3.084, 9.151, 18.14], [8.824, 7.314, 23.565], [1.138, 3.813, 23.522], [6.384, 7.323, 23.494], [9.153, 2.059, 21.75], [1.876, 1.864, 17.473], [6.634, 9.28, 19.489], [4.213, 7.526, 18.128], [5.569, 7.311, 19.812], [5.058, 5.39, 17.873], [0.661, 5.862, 17.663], [6.426, 9.073, 21.54], [2.435, 5.564, 23.145], [7.73, 0.576, 19.592], [1.374, 5.502, 19.55], [9.509, 7.203, 18.015], [10.271, 0.311, 22.045], [8.902, 3.71, 17.03], [7.676, 9.064, 23.129], [0.333, 9.154, 17.841], [1.18, 9.064, 21.564], [5.185, 3.794, 19.93], [2.7, 7.077, 19.457], [2.435, 2.062, 23.145], [9.285, 9.139, 13.264], [10.268, 3.811, 22.047], [0.096, 7.328, 19.834], [7.676, 5.564, 23.132], [2.435, 9.064, 23.146], [9.153, 9.062, 21.748], [10.496, 0.243, 19.879], [0.059, 3.927, 19.948], [6.428, 2.062, 21.542], [1.069, 2.149, 19.29], [3.926, 7.232, 16.201], [7.362, 3.62, 18.6], [7.676, 2.061, 23.131], [3.584, 7.314, 23.561], [5.015, 3.816, 22.026], [4.326, 5.404, 15.718], [6.54, 5.388, 19.404], [1.181, 2.058, 21.563], [3.899, 2.065, 21.746], [3.345, 0.603, 17.531], [9.217, 0.18, 18.23], [4.687, 2.184, 18.011], [5.014, 7.317, 22.023], [5.016, 0.316, 22.025], [2.495, 2.611, 12.62], [1.14, 7.315, 23.522], [8.822, 3.811, 23.563], [3.038, 4.363, 16.929], [10.269, 7.314, 22.047], [4.661, 8.918, 13.652], [5.247, 0.26, 19.878], [8.269, 6.176, 19.128], [1.14, 0.315, 23.522], [8.826, 0.31, 23.564], [7.347, 0.368, 17.049], [9.154, 5.563, 21.753], [3.582, 3.815, 23.56], [5.672, 8.909, 17.794], [8.796, 5.511, 11.209], [8.221, 1.002, 15.636], [1.396, 4.794, 16.389], [2.056, 5.592, 14.968], [2.221, -0.478, 15.805], [4.42, 3.691, 14.502], [6.259, 5.654, 15.095], [3.598, 9.904, 14.648], [8.458, 5.896, 16.585], [0.597, 7.138, 13.269], [9.715, 2.159, 18.175], [5.735, 3.269, 13.272], [8.571, 6.715, 14.098], [4.937, 1.741, 12.479], [0.569, 9.615, 16.1], [6.298, 9.626, 16.207], [10.293, 8.13, 15.539], [8.367, 8.783, 18.553], [2.532, 3.831, 19.391], [3.993, 3.812, 18.387], [7.335, 0.006, 14.496]]}, "run_times": ["melt and quench of 2 cells with the learned potential PET-MAD, 64 runs (165 atoms): 1,908 to 4,987 s each on 4 vCPUs (AMD EPYC, Intel Xeon).", "r²SCAN relaxation, 128 runs (165 atoms): 108 to 736 s each on 16 vCPUs (AMD EPYC, Intel Xeon).", "HSE06 single point, 4 runs (165 atoms): 373 to 729 s each on 16 vCPUs (AMD EPYC, Intel Xeon)."]}